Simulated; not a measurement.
{"formula": "AgPd6Se8", "space_group": "R-3", "property": "plasma frequency and Fermi velocity", "method": {"name": "r²SCAN", "program": "The DFT code and BoltzTraP2 26.3.1", "known_error": "In our tests on 28 metals, its plasma frequencies missed the measured ones by 13% in the median and were mostly too high, most of all in the magnets Fe and FeSn, at 1.7 and 2.6 times the measured."}, "notes": ["BoltzTraP2 interpolated the bands from 926 irreducible k-points. The sums over the Fermi surface are at 300 K, without spin–orbit coupling. The plasma frequency is Drude's, unscreened. All electrons are taken to have one mean free path λ, which isn't calculated. Correlations that make electrons heavier are left out."], "values": {"plasma_frequency_eV": 2.16, "rms_fermi_velocity_1e5_m_per_s": 2.75, "resistivity_times_mean_free_path_1e-16_ohm_m2": 31.3, "lowest_plasma_frequency_eV": 2.05, "highest_plasma_frequency_eV": 2.22, "resistivity_times_mean_free_path_along_best_axis_1e-16_ohm_m2": 30.2, "resistivity_times_mean_free_path_along_worst_axis_1e-16_ohm_m2": 33.5}, "structure": {"cell": {"a": 9.806, "c": 11.305}, "sites": [["Ag", "3a", 0, 0, 0], ["Pd", "18f", 0.0294, 0.196, 0.3853], ["Se", "6c", 0, 0, 0.2318], ["Se", "18f", 0.0137, 0.4049, 0.2528]], "relaxed_in": "r²SCAN", "starting_structure": "a calculated one from the Alexandria database"}, "ground_state": {"method": "r²SCAN", "program": "dft", "energy_above_hull_meV_per_atom": 106, "magnetic_order": "none"}, "notes_on_the_results": {"notes": ["The plasma frequency is 2.22 eV in the ab plane and 2.05 along c, with a root mean square of 2.16. On their own k-mesh, these sums have 0.50 states per eV and atom at the Fermi level.", "The resistivity times λ is 30.2 × 10⁻¹⁶ Ω m² in the ab plane and 33.5 along c, with a harmonic mean of 31.3."]}, "run_times": {"this_property": ["r²SCAN single point with band energies, 7 runs (15 atoms, 160 k-points): from 28 s (bands at 46 k-points) to 2.9 min (bands at 926 k-points) on 16 vCPUs (Intel Xeon), summing to 7.7 min.", "BoltzTraP2, band interpolation and Boltzmann transport, 4 runs (15 atoms, 5 bands): from 1 s (46 irreducible k-points) to 3 s (926 irreducible k-points) on 4 vCPUs (AMD EPYC), summing to 7 s.", "Together these used 2.1 vCPU-hours."]}}